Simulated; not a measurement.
{"formula": "Ag4Au2In3", "space_group": "P-1", "property": "electric field gradients and quadrupole couplings", "method": {"name": "r²SCAN", "program": "dft", "known_error": "These runs use's own PAW data, which differ from the ground state's."}, "notes": ["The gradients are for atoms at rest. Vzz is the tensor's principal value of largest size. A coupling is the size of eQVzz/h, for the isotope's tabulated quadrupole moment Q (Stone, IAEA, INDC(NDS)-0833, 2021). A site's number counts its element's sites in the structure's order.", "Spin–orbit coupling is left out, which can move the gradients at and beside Au and In. In our tests it moved some heavy elements' by next to nothing, and Bi's in Bi₂Se₃ by over half."], "caution": "Some of these results are doubtful; see the notes after them.", "structure": {"cell": {"a": 5.183, "b": 5.138, "c": 7.586, "alpha": 76.43, "beta": 81.14, "gamma": 60.1}, "sites": [["Ag", "2i", 0.0109, 0.2052, 0.334], ["Ag", "2i", 0.3293, 0.3344, 0.9957], ["Au", "2i", 0.3272, 0.1256, 0.6694], ["In", "1a", 0, 0, 0], ["In", "2i", 0.3406, 0.5306, 0.3338]], "relaxed_in": "r²SCAN", "starting_structure": "a calculated one from the Alexandria database"}, "values": {"sites": {"Ag1": {"Vzz_1e21_V_per_m2": 1.33, "asymmetry": 0.56}, "Ag2": {"Vzz_1e21_V_per_m2": -1.36, "asymmetry": 0.36}, "Au": {"Vzz_1e21_V_per_m2": -4.16, "asymmetry": 0.34, "Vzz_axis": "at 89° to its shortest bond (to In)", "isotope": "197Au", "quadrupole_coupling_size_MHz": 55.0, "highest_NQR_line_MHz": 28.0}, "In1": {"Vzz_1e21_V_per_m2": 4.17, "asymmetry": 0.48, "isotope": "115In", "quadrupole_coupling_size_MHz": 77.8, "highest_NQR_line_MHz": 12.7}, "In2": {"Vzz_1e21_V_per_m2": -3.07, "asymmetry": 0.82, "isotope": "115In", "quadrupole_coupling_size_MHz": 57.4, "highest_NQR_line_MHz": 9.02}}}, "ground_state": {"method": "r²SCAN", "program": "dft", "energy_above_hull_meV_per_atom": 74, "magnetic_order": "none"}, "notes_on_the_results": {"notes": ["At Au, a coarser mesh of k-points changes the gradient by 9%.", "By Löwdin's projections in the DFT code, Au's d orbitals hold 9.71 electrons, and dxy + dx²−y² − (dxz + dyz)/2 − dz² is −0.02, with z along the axis of Vzz. These counts move charge from anions to cations, so they compare only between sites with like neighbours, and to about 0.03 electron. A positive imbalance makes Vzz more positive, but uneven p orbitals, which aren't counted, often outweigh it.", "The gradient at Au is less sure than the known error says. Those of linear gold(I) were 11 to 38% too small, and those of square-planar gold(III) up to 1.9 mm/s off, most of all where the measured one is near zero.", "At Ag1, Ag2, In1 and In2, a coarser mesh of k-points may change the gradient by up to a quarter, or by 0.04 × 10²¹ V/m² where it is small.", "Where the asymmetry is near 1, Vzz's sign and axis say little."]}, "run_times": {"this_property": ["r²SCAN single point with electric field gradients (9 atoms, 2,560 k-points): 2.8 min on 16 vCPUs (Intel Xeon).", "r²SCAN single point with electric field gradients on a coarser k-mesh as a check (9 atoms, 1,248 k-points): 67 s on 16 vCPUs (Intel Xeon).", "r²SCAN single point (9 atoms, 600 k-points): 32 s on 16 vCPUs (AMD EPYC).", "Together these used 70 vCPU-minutes."]}}